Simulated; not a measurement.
{"material": "amorphous Ge₃₃S₃₇Se₃₀", "nominal_atomic_percent": {"Ge": 33.0, "S": 37.0, "Se": 30.0}, "how_its_cells_were_made": "A learned potential (a NEP) cooled 6 melts of about 100 atoms (starting temperature 1200 K) at 0.7 K/ps, under 0.3 GPa, and another, PET-MAD, annealed them. VASP, in r²SCAN+rVV10 without spin, then relaxed each glass's atoms and volume at 0 K. The melts were cooled under a load, which was chosen to bring six trial glasses near their measured densities. So fast a quench leaves more disorder than a real glass has, and the composition may really crystallise or unmix.", "cell": "Number 6 of 6. One cell's values scatter about the glass's.", "atoms_in_the_cell": {"Ge": 33, "S": 37, "Se": 30}, "structure": {"method": "A learned potential's quench, last relaxed in r²SCAN+rVV10 by our DFT code.", "cubic_cell_side_angstrom": 14.296, "positions_angstrom": {"Ge": [[8.23, 0.8, 13.74], [13.6, 11.68, 0.82], [1.99, 3.56, 4.04], [9.01, 2.2, 10.64], [9.96, 4.52, 8.18], [7.96, 3.51, 3.3], [2.33, 12.01, 14.19], [4.96, 13.26, 6.01], [7.59, 7.78, 0.04], [5.05, 13.71, 13.3], [9.2, 10.14, 9.63], [7.66, 13.32, 10.86], [3.26, 1.26, 6.34], [2.99, 9.11, 9.64], [11.25, 12.05, 3.39], [5.22, 4.59, 2.82], [12.72, 7.45, 4.31], [9.71, 0.37, 2.61], [0.54, 0.76, 8.56], [10.94, 9.58, 6.38], [10.41, 4.8, 5.33], [9.78, 8.13, 12.42], [5.95, 8.09, 3.12], [5.63, 10.52, 4.87], [12.73, 2.98, 3.5], [1.78, 5.02, 12.84], [0.53, 3.33, 10.74], [0.7, 11.58, 9.41], [12.29, 10.58, 11.75], [0.06, 9.09, 7.17], [12.6, 2.98, 9.76], [4.48, 6.91, 12.17], [0.14, 5.58, 1.82]], "S": [[8.16, 1.36, 3.88], [9.84, 4.73, 3.2], [8.65, 9.62, 13.61], [9.26, 8.02, 10.26], [5.14, 8.64, 9.2], [9.43, 6.19, 6.79], [13.01, 1.84, 7.89], [2.0, 2.0, 9.68], [14.01, 13.47, 9.93], [3.97, 0.29, 4.48], [0.16, 8.7, 4.97], [4.04, 4.83, 12.89], [0.43, 2.05, 4.2], [5.64, 14.17, 11.21], [14.2, 10.0, 10.75], [9.01, 13.33, 12.63], [12.37, 10.49, 2.27], [6.87, 4.0, 1.41], [10.68, 8.34, 4.51], [0.75, 3.05, 12.95], [1.33, 5.67, 3.73], [7.92, 7.61, 2.23], [7.69, 2.48, 12.4], [1.47, 14.23, 6.75], [6.4, 8.45, 5.28], [4.88, 0.47, 7.68], [1.2, 6.52, 0.08], [0.25, 11.28, 7.26], [13.37, 3.73, 1.4], [11.9, 5.01, 9.17], [0.88, 10.3, 0.06], [10.9, 11.47, 10.2], [4.35, 6.62, 2.63], [5.46, 8.14, 13.77], [2.91, 11.34, 9.72], [2.38, 12.75, 1.99], [1.79, 7.98, 8.06]], "Se": [[8.79, 9.9, 7.32], [6.41, 0.21, 0.79], [2.6, 8.34, 11.89], [7.02, 12.44, 5.26], [8.54, 0.4, 9.15], [10.04, 1.67, 0.68], [10.08, 2.8, 6.53], [11.55, 11.78, 5.72], [8.24, 4.24, 9.72], [12.09, 8.42, 12.72], [0.32, 13.57, 1.95], [3.83, 11.17, 6.25], [1.12, 5.62, 10.65], [5.33, 6.59, 9.98], [12.91, 7.37, 1.99], [2.98, 3.61, 6.23], [3.21, 0.86, 13.59], [12.25, 8.39, 7.97], [1.62, 13.71, 12.67], [3.51, 3.03, 2.3], [11.91, 0.07, 3.49], [6.38, 4.27, 4.87], [12.78, 5.19, 5.24], [12.33, 12.43, 13.24], [7.13, 11.13, 10.24], [9.15, 12.38, 2.32], [4.51, 11.41, 13.5], [11.25, 2.03, 11.45], [5.1, 10.22, 2.58], [8.93, 6.11, 13.32]]}}, "density": {"method": "The volume that VASP's r²SCAN+rVV10 gave after the learned potential's quench.", "known_error": "It was about 4% under the measured density in 32 chalcogenide glasses and films.", "g_per_cm3": 3.38}, "thermal_conductivity": {"method": "Calculated by the harmonic theory of Allen and Feldman, in r²SCAN+rVV10 without spin, by our plane-wave PAW DFT code. That relaxed the cell's atoms again at its volume, to 0.003 eV/Å, and found its force constants by perturbation theory, at 300 eV and Γ. They were interpolated to 4×4×4 wavevectors, with the long-ranged forces of the Born charges. A mode's diffusivity sums its couplings to the others by the heat flux, and we gave that sum's delta function a Gaussian's standard deviation of 0.55 meV, which is four spacings of the lower half of the modes. The modes have Bose–Einstein statistics, and the structure is frozen at every temperature. Anharmonicity, the long free paths of sound waves, any electrons' heat and a film's interfaces are left out.", "known_error": "It usually reads low, and it failed its check on changes. For about 35 chalcogenide glasses and films at room temperature, it gave a median of about 0.75 of the measured value, and 0.6 to 1.15 for eight in ten. Most bulk selenides read about 0.7, as did Ge₂Sb₂Te₅, the best-measured film, while one laboratory's films and two Te-rich glasses mostly read high. It followed the changes among bulk Ge–Ga–Se glasses, but among like tellurides it did worse than assuming none. Other temperatures are unchecked, and many such glasses soften or crystallise below 600 K.", "at_300_k_w_per_m_k": 0.185, "along_x_y_and_z_at_300_k_w_per_m_k": [0.2, 0.17, 0.185], "by_temperature_w_per_m_k": {"100 K": 0.154, "150 K": 0.169, "200 K": 0.178, "250 K": 0.182, "300 K": 0.185, "400 K": 0.188, "500 K": 0.19, "600 K": 0.191}}, "dielectric_response": {"method": "Perturbation theory in r²SCAN+rVV10 by our DFT code, on one shifted k-point, with the ions' part from the harmonic modes at Γ. One soft mode can dominate that part in a cell.", "known_error": "These weren't checked against measurements, and defect levels in a quenched cell's gap can inflate them. In 99 chalcogenide cells the electronic constant was a median 6% above that of a method in VASP, and the static one 9%.", "electronic_dielectric_constant": 5.05, "static_dielectric_constant": 6.87, "mean_born_charges_e": {"Ge": 2.49, "S": -1.4, "Se": -1.01}}, "run_times": ["r²SCAN+rVV10 relaxation, perturbation theory with a field and Allen–Feldman sums in our DFT code (100 atoms): 815 s on 16 vCPUs (AMD EPYC)."]}